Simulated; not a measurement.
{"formula": "NiZn2Al", "space_group": "P6_3/mmc", "property": "Bader charges", "method": {"name": "r²SCAN, with Bader's analysis of the density", "program": "our DFT code", "known_error": "In our tests on over 100 crystals, our DFT code's and VASP's mean charges of an element differed by 0.01 e in the median, and by about 0.3 e at most, in perchlorates, where our DFT code's match a calculation with all the electrons."}, "notes": ["A Bader charge is not an oxidation state: in a salt it's usually smaller, and in an alloy it also counts how the atoms share the space.", "Our own script averages the atoms' charges, and gives any maximum of the density on a bond between two like atoms of a non-metal or metalloid to those atoms.", "Electrons between the atoms, as in an electride, count as an atom's unless the density has a maximum there."], "structure": {"cell": {"a": 4.076, "c": 7.554}, "sites": [["Ni", "2c", "1/3", "2/3", 0.25], ["Zn", "4f", "1/3", "2/3", 0.5769], ["Al", "2b", 0, 0, 0.25]], "relaxed_in": "r²SCAN", "starting_structure": "a calculated one from the Alexandria database"}, "values": {"mean_charges_e": {"Ni": -1.63, "Zn": 0.03, "Al": 1.57}, "mean_basin_volumes_Å3": {"Ni": 18.0, "Zn": 13.9, "Al": 8.5}}, "ground_state": {"method": "r²SCAN", "program": "our DFT code", "energy_above_hull_meV_per_atom": 82, "magnetic_order": "none"}, "run_times": {"this_property": ["Our DFT code, r²SCAN single point with Bader charges (8 atoms, 1,008 k-points): 24 s on 4 vCPUs (AMD EPYC)."]}}